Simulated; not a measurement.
{"formula": "HfS2", "space_group": "R-3m", "property": "lattice thermal conductivity", "of": {"temperature_K": 600}, "method": {"name": "the phonons' Boltzmann equation with three-phonon, four-phonon and isotope scattering, and wave-like tunnelling between branches, on forces from r²SCAN+rVV10", "program": "The DFT code, phono3py 4.13 and FourPhonon 1.3, with our own scripts for the force constants", "known_error": "In our test of r²SCAN+rVV10 near 300 K on 14 crystals of layers or chains, and none of molecules, it was typically a factor of 1.4 from the measured value, and mostly too high."}, "notes": ["The conductivity is a mean over directions, for the perfect lattice as it is at 0 K, whether or not that survives to this temperature.", "The force constants were fitted to the forces in 96 randomly displaced supercells, with Born charges found by perturbation theory with r²SCAN.", "Across weak bonds the value is the least sure: in three layered crystals, other random supercells moved it by 11 to 24%, and the ratio of the best direction to the worst by up to 37%.", "The strongest bonds set the cubic forces' share, which says little of a loosely held atom.", "The carriers' medians are weighted by the heat that each mode carries, and that of the free path needn't be the product of the other two. These medians follow whichever modes still carry the heat, so more scattering can raise them.", "The carriers' speed along a direction is only its part that way, and the figures that name no direction are of the mean.", "Branches are counted from the lowest at each wavevector.", "The phonons' mesh has 6,615 wavevectors, and a listed mode's share of the heat is that of all its equivalent wavevectors together. The modes nearest Γ also stand for the longer waves that the mesh misses, so their shares, and those of the lowest frequencies, depend on the mesh.", "Tunnelling between branches is in the conductivity, and is left out of the shares of the heat and of the medians. Tunnelling isn't calculated again for any figure in grains, with one isotope or without four-phonon scattering.", "The grains' walls are taken to scatter every phonon.", "Wavevectors q are in the reciprocal axes of the conventional cell.", "The values leave out spin–orbit coupling.", "The remaining notes are on the crystal's structure and ground state.", "The gap in r²SCAN+rVV10 is typically 20 to 30% too narrow, by our tests."], "caution": "Some of these results are doubtful; see the notes after them.", "values": {"conductivity_W_per_m_K": 5.8, "conductivity_by_axis_W_per_m_K": {"a": 8.2, "b": 8.2, "c": 1.0}, "isotopically_pure_conductivity_W_per_m_K": 5.8, "conductivity_in_100_nm_grains_W_per_m_K": 3.6, "lattice_thermal_diffusivity_mm2_per_s": 3.3, "isochoric_heat_capacity_MJ_per_m3_K": 1.76, "heat_carriers": {"median_free_path_nm": 36, "median_speed_km_per_s": 3.2, "median_lifetime_ps": 11, "percent_of_heat_capacity_that_carries_half_the_heat": 1.4}, "heat_carriers_along_the_best_direction": {"median_speed_km_per_s": 2.6, "median_lifetime_ps": 9.3, "percent_of_heat_capacity_that_carries_half_the_heat": 0.79}, "heat_carriers_along_the_worst_direction": {"median_speed_km_per_s": 1.5, "median_lifetime_ps": 21, "percent_of_heat_capacity_that_carries_half_the_heat": 0.21}, "frequency_below_which_heat_is_carried_cm-1": {"50%": 45, "90%": 120}, "percent_of_heat_by_frequency_cm-1": {"0 to 20": 13, "20 to 40": 32, "40 to 60": 13, "60 to 80": 9, "80 to 100": 14, "100 to 120": 10, "120 to 140": 5, "140 to 160": 1, "over 160": 4}, "percent_of_heat_by_branch": {"1": 13, "2": 28, "3": 55, "4": 1, "5": 1, "6": 0, "7 to 9": 1}, "modes_that_carry_the_most_heat": [{"branch": 3, "at": "q = (1/21, 0, 0)", "equivalent_wavevectors": 6, "frequency_cm-1": 26, "speed_km_per_s": 5.0, "lifetime_ps": 100, "percent_of_heat": 5.1}, {"branch": 3, "at": "q = (0, 1/21, 1/5)", "equivalent_wavevectors": 6, "frequency_cm-1": 26, "speed_km_per_s": 4.9, "lifetime_ps": 89, "percent_of_heat": 3.5}, {"branch": 3, "at": "q = (1/21, 0, 1/5)", "equivalent_wavevectors": 6, "frequency_cm-1": 26, "speed_km_per_s": 4.9, "lifetime_ps": 88, "percent_of_heat": 3.5}, {"branch": 2, "at": "q = (1/21, 0, 0)", "equivalent_wavevectors": 6, "frequency_cm-1": 16, "speed_km_per_s": 3.1, "lifetime_ps": 150, "percent_of_heat": 2.9}, {"branch": 2, "at": "q = (1/21, 0, 1/5)", "equivalent_wavevectors": 6, "frequency_cm-1": 17, "speed_km_per_s": 3.0, "lifetime_ps": 130, "percent_of_heat": 1.9}, {"branch": 2, "at": "q = (0, 1/21, 1/5)", "equivalent_wavevectors": 6, "frequency_cm-1": 16, "speed_km_per_s": 3.0, "lifetime_ps": 130, "percent_of_heat": 1.9}, {"branch": 3, "at": "q = (1/21, 0, 2/5)", "equivalent_wavevectors": 6, "frequency_cm-1": 26, "speed_km_per_s": 4.6, "lifetime_ps": 65, "percent_of_heat": 1.8}, {"branch": 3, "at": "q = (0, 1/21, 2/5)", "equivalent_wavevectors": 6, "frequency_cm-1": 27, "speed_km_per_s": 4.7, "lifetime_ps": 59, "percent_of_heat": 1.6}], "heat_capacity_weighted_anharmonic_linewidth_percent_of_frequency": 7.0, "cubic_forces_at_classical_thermal_displacements_percent_of_harmonic": 24, "four_phonon_percent_of_heat_carrying_phonons_scattering": 13, "tunnelling_percent_of_conductivity": 2}, "structure": {"cell": {"a": 3.633, "c": 18.021}, "sites": [["Hf", "3a", 0, 0, 0], ["S", "6c", 0, 0, 0.2536]], "relaxed_in": "r²SCAN+rVV10", "starting_structure": "a calculated one from the Alexandria database"}, "ground_state": {"method": "r²SCAN+rVV10", "program": "dft", "energy_above_hull_meV_per_atom": 7, "magnetic_order": "none"}, "notes_on_the_results": {"notes": ["The conductivity would be 20% higher without four-phonon scattering, and 7% lower in the relaxation-time approximation.", "Our own correction for the longest sound waves, which phono3py's mesh samples poorly, gives 8% of the conductivity.", "At 600 K its phonons are strongly damped. Heat then also shifts their frequencies, which is left out, and can change the value by a third or more.", "A separate calculation of its harmonic spectrum, by frozen waves, found no imaginary mode at its own wavevectors.", "The remaining notes are on the crystal's structure and ground state.", "The crystal lies 7 meV per atom above another structure of this formula, in space group P-3m1."]}, "run_times": {"this_property": ["Drawing of randomly displaced supercells: 1 s on 4 vCPUs (AMD EPYC).", "r²SCAN+rVV10 single point, 48 runs: from 7 s (30 atoms, 12 k-points) to 24 s (30 atoms, 32 k-points) on 16 vCPUs (AMD EPYC), summing to 9.0 min.", "r²SCAN+rVV10 single point, 52 runs: from 10 s (21 atoms, 12 k-points) to 28 s (30 atoms, 2×2×2 k-mesh) on 4 vCPUs, summing to 14 min.", "r²SCAN DFPT permittivity and Born charges with their ground state (3 atoms, 242 k-points, further k-points of its own for the field's response): 16 s on 4 vCPUs (AMD EPYC).", "phono3py and FourPhonon, phonon Boltzmann transport with three-phonon scattering and randomly sampled four-phonon processes, after a fit of force constants to given forces (3 atoms, 6,615 three-phonon q-points): 5.8 min on 16 vCPUs (Intel Xeon).", "Together these used 4.9 vCPU-hours."]}}